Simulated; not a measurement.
{"formula": "C7H7NO4Se", "space_group": "P2_12_12_1", "property": "relaxed structure and formation energy", "method": {"name": "r²SCAN+rVV10", "program": "dft", "known_error": "On molecular and organic crystals with hydrogen in our tests, none with a Hubbard U, it put 14 formation energies 0.1 eV per atom below their measured enthalpies, and made volumes 5% too small, on average. Its competing phases and elements may have used any of our builds. Put on one zero, their energies agreed within 0.13 meV per atom in nine of ten, but about one magnetic run in fifty ended in another state."}, "notes": ["The hull is built from a list of measured and predicted phases of these elements, in the same method. Most of those were relaxed by a learned potential and then loosely by DFT, which in a few left the potential's cell as it was.", "The formation energy leaves out zero-point energy, which matters with so much hydrogen, and in our tests those of compounds rich in N–H bonds lay 0.06 to 0.19 eV per atom below their measured enthalpies.", "The cohesive energy is relative to free atoms, and not to free molecules.", "An organic compound can lie far above the hull and still keep, since its bonds change only over high barriers.", "The groups are judged by their atoms' distances, and leave out bonds to metals.", "A label such as C1 counts that element's sites, in the structure's order.", "The formation energy is relative to graphite, H₂ molecules, O₂ molecules, N₂ molecules and trigonal Se.", "Our list of phases has no other structure of this formula, so none was compared.", "In a crystal of molecules, the gap in r²SCAN+rVV10 was typically 35 to 45% narrower than by G₀W₀ in our tests."], "structure": {"cell": {"a": 4.841, "b": 9.572, "c": 17.025}, "sites": [["C", "4a", 0.0564, 0.1527, 0.3541], ["C", "4a", 0.0858, 0.4296, 0.4004], ["C", "4a", 0.1107, 0.891, 0.1541], ["C", "4a", 0.1285, 0.752, 0.1786], ["C", "4a", 0.1709, 0.2947, 0.7382], ["C", "4a", 0.2533, 0.1945, 0.4096], ["C", "4a", 0.2295, 0.6671, 0.932], ["H", "4a", 0.0131, 0.0998, 0.7635], ["H", "4a", 0.1006, 0.5125, 0.2067], ["H", "4a", 0.1258, 0.7414, 0.6848], ["H", "4a", 0.0748, 0.6346, 0.9742], ["H", "4a", 0.1081, 0.8841, 0.9331], ["H", "4a", 0.2077, 0.6762, 0.5541], ["H", "4a", 0.2513, 0.9698, 0.1767], ["O", "4a", 0.0527, 0.0187, 0.3329], ["O", "4a", 0.1212, 0.5924, 0.5283], ["O", "4a", 0.161, 0.4223, 0.7571], ["O", "4a", 0.1937, 0.1802, 0.0953], ["N", "4a", 0.005, 0.2039, 0.7733], ["Se", "4a", 0.1251, 0.6241, 0.4257]], "relaxed_in": "r²SCAN+rVV10", "before_relaxation": {"source": "a measured one from the Crystallography Open Database", "space_group": "P2_12_12_1", "cell": {"a": 4.923, "b": 9.571, "c": 17.319}, "sites": [["C", "4a", 0.0505, 0.1546, 0.3554], ["C", "4a", 0.0741, 0.4316, 0.4001], ["C", "4a", 0.1184, 0.8916, 0.1539], ["C", "4a", 0.1337, 0.7522, 0.1778], ["C", "4a", 0.1739, 0.2964, 0.7372], ["C", "4a", 0.2401, 0.1979, 0.4105], ["C", "4a", 0.2458, 0.6638, 0.9322], ["H", "4a", 0.023, 0.1189, 0.7638], ["H", "4a", 0.058, 0.514, 0.1918], ["H", "4a", 0.095, 0.74, 0.6933], ["H", "4a", 0.114, 0.6339, 0.9687], ["H", "4a", 0.1402, 0.8683, 0.9331], ["H", "4a", 0.183, 0.65, 0.542], ["H", "4a", 0.2399, 0.9589, 0.1747], ["O", "4a", 0.0523, 0.0195, 0.3356], ["O", "4a", 0.098, 0.5963, 0.5248], ["O", "4a", 0.1664, 0.423, 0.7559], ["O", "4a", 0.2018, 0.1837, 0.0966], ["N", "4a", 0.0112, 0.2065, 0.772], ["Se", "4a", 0.1072, 0.6265, 0.4249]]}}, "values": {"formation_energy_eV_per_atom": -0.384, "energy_above_hull_meV_per_atom": 258, "cohesive_energy_eV_per_atom": 4.84, "band_gap_eV": 3.14, "gap_is_direct": true, "least_direct_gap_eV": 3.14, "density_g_per_cm3": 2.09, "volume_Å3_per_atom": 9.86, "magnetic_order": "none", "covalent_groups_of_non_metals_per_formula_unit": {"C7H7NO4Se": 1}, "dimensions_of_bonding": 0, "is_polar": false, "nearest_neighbours_Å": {"H–O": 1.0, "H–N": 1.01, "C–H": 1.08, "C–O": 1.26, "C–C": 1.38, "O–Se": 1.67}, "neighbours": {"C1": "1 O at 1.33 Å and 2 C at 1.40 and 1.42 Å", "C2": "2 C at 1.38 and 1.39 Å (122° apart) and 1 Se at 1.92 Å", "C3, C6 and C7": "1 H at 1.08 to 1.09 Å and 2 C at 1.38 to 1.40 Å (C–C–C 119 to 120°)", "C4": "3 C (1 at 1.40, 1 at 1.42 and 1 at 1.47 Å)", "C5": "1 O at 1.26 Å, 1 N at 1.32 Å and 1 C at 1.47 Å", "H1 and H3": "1 N at 1.01 to 1.02 Å, facing 1 O at 1.91 to 1.93 Å (N–H···O 152 to 169°)", "H2 and H6": "1 O at 1.00 to 1.01 Å, facing 1 O at 1.57 to 1.62 Å (O–H···O 153 to 172°)", "H4, H5 and H7": "1 C at 1.08 to 1.09 Å", "O1": "1 H at 1.00 Å and 1 C at 1.33 Å", "O2": "1 H at 1.01 Å and 1 Se at 1.77 Å", "O3": "1 C at 1.26 Å", "O4": "1 H at 1.62 Å (bonded to another atom) and 1 Se at 1.67 Å", "N": "2 H at 1.01 and 1.02 Å (119° apart) and 1 C at 1.32 Å", "Se": "2 O at 1.67 and 1.77 Å and 1 C at 1.92 Å"}, "lowest_mixture_of_other_formulas": [{"formula": "NH4HCO3", "space_group": "Pccn", "share_of_atoms": 0.5, "formation_energy_eV_per_atom": -0.965, "structure_is_from": "the Materials Project"}, {"formula": "C", "share_of_atoms": 0.3}, {"formula": "H2O", "space_group": "R-3", "share_of_atoms": 0.15, "formation_energy_eV_per_atom": -1.067, "structure_is_from": "the Materials Project"}, {"formula": "Se", "share_of_atoms": 0.05}], "energy_above_that_mixture_meV_per_atom": 258}, "measured": ["Measured at 100 K: a = 4.923 Å, b = 9.571 Å and c = 17.319 Å (Yu et al., Organic & biomolecular chemistry, 2010; COD 7153260). The relaxed volume is 3.3% smaller. In the measured cell, the relaxed fractional coordinates put every atom but H within 0.14 Å of its measured place, and every H within 0.35 Å. A measured place of H is often rough, above all where it was found with X-rays, which hardly see H and put it too near the atom that it is bonded to."], "notes_on_the_results": {"notes": ["DFT reaches this structure both by itself and after a learned potential has taken the relaxation's first steps. No distortion of lower symmetry was looked for, except any that an order of spins or orbitals brings, so the crystal may be unstable against one.", "The strongest bonds, judged by their lengths, form separate C₇H₇O₄NSe groups, and the shortest contact between those is H–O at 1.62 Å. Between atoms other than H it is O–O at 2.62 Å.", "No moments survive from a start with parallel spins.", "The band gap is direct, at a point near k = (0, 0.33, 0). The conduction bands are as low at the zone-boundary point k = (0, 0.5, 0), to within 0.01 eV. Here k is in the reciprocal axes of the conventional cell."]}, "run_times": {"relaxation_and_ground_state": ["The learned potential PET-MAD, first guess at the structure, which DFT may not use (80 atoms): 39 s on 4 vCPUs (AMD EPYC).", "r²SCAN+rVV10 single point, 2 runs (80 atoms, 12 k-points, spin-polarised): 25 s each on 16 vCPUs (Intel Xeon).", "r²SCAN+rVV10 relaxation, 4 runs (80 atoms): from 26 s (8 k-points, 7 steps) to 74 s (12 k-points, 16 steps) on 16 vCPUs (Intel Xeon), summing to 3.8 min.", "r²SCAN+rVV10 single point with band energies, 2 runs (80 atoms, 12 k-points): 30 s (bands at 13 k-points) and 58 s (bands at 37 k-points) on 16 vCPUs (Intel Xeon).", "Together these used 99 vCPU-minutes."]}}